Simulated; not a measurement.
{"formula": "CoNiIr", "space_group": "Cmcm", "property": "band gap", "method": {"name": "HSE06, without phonons or spin–orbit coupling", "program": "dft", "known_error": "In our tests HSE06 closed several narrow gaps, of up to 0.3 eV, and an optical one of 0.75 eV. A zero can also be false where the real crystal has a lower symmetry."}, "notes": ["The remaining notes are on the crystal's structure and ground state.", "r²SCAN puts the magnetic metals Cr, Fe and Co too low in energy beside many of their compounds, so one that has been made can seem unstable, most of all where that element is among its competing phases.", "r²SCAN can give a metal moments that are too large, or that the real one lacks, and can choose the wrong order."], "structure": {"cell": {"a": 3.607, "b": 10.978, "c": 3.66}, "sites": [["Co", "4c", 0, 0.0855, 0.25], ["Ni", "4c", 0, 0.7501, 0.25], ["Ir", "4c", 0, 0.4139, 0.25]], "relaxed_in": "r²SCAN", "starting_structure": "a calculated one from the Alexandria database"}, "values": {"band_gap_eV": 0.0}, "ground_state": {"method": "r²SCAN", "program": "dft", "energy_above_hull_meV_per_atom": 69, "band_gap_eV": 0.0, "band_gap_with_spin_orbit_eV": 0.0, "magnetic_order": "ferromagnetic"}, "notes_on_the_results": {"notes": ["Neither spin has a gap at the Fermi level in HSE06."]}, "run_times": {"this_property": ["HSE06 single point with band energies (6 atoms, 288 k-points, bands at 8 k-points, spin-polarised): 52 s on 16 vCPUs (AMD EPYC).", "HSE06 single point (6 atoms, 288 k-points, spin-polarised): 34 s on 16 vCPUs (Intel Xeon).", "Together these used 23 vCPU-minutes."]}}